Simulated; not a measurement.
{"step": "Ru(tmm)(CO)3* → Ru(tmm)(CO)2* + CO*", "covered_by": "O*, 15 in the cell, or 8.9 a nm²", "abbreviations": {"tmm": "trimethylenemethane, C4H6"}, "face": "Ru(10-15)", "about": "Part of a network of reactions for the thermal atomic layer deposition of Ru on itself. The slab was cut from the crystal at rev-vdW-DF2's lattice (a = 2.711, c = 4.276 Å), and is 7.2 Å thick, with its lowest 50% of atoms held. It has narrow (0001) terraces, between steps of both close-packed sorts. In rev-vdW-DF2's tests of this slab with Cl, CO and an adatom, a finer k-mesh than the energies' moved an energy of adsorption by up to 0.01 eV (0.6%), a wider cell (where the site was the same) by 0.01 eV (0.6%), and more held layers by 0.13 eV (7.0%), where the percentages are of those energies' mean size.", "method": "Plane-wave PAW DFT in our DFT code. rev-vdW-DF2 made the structures and vibrations, from starts that learned potentials proposed, and r²SCAN+rVV10, optB88-vdW and RPBE are single points on those structures. optB88-vdW is close kin to rev-vdW-DF2, so their agreement shows little. RPBE has no dispersion, so it binds large fragments too weakly, to the slab and to each other. A star marks what is adsorbed. Energies are electronic, with no zero-point energy unless they say so. PET-MAD ran with D3 dispersion. The slab is Ru100, with its lowest 50 atoms held, in a cell of 1.69 nm² by 25 Å, with a dipole correction. Its k-mesh is 2×2 shifted for structures and 2×2 shifted for energies, which are extrapolated from a Gaussian smearing of 0.2 eV. Each energy had a search for lower electronic states. rev-vdW-DF2's also tested for a magnet, and the other methods have spin only where it found one. In a bond or a structure the slab's atoms are marked (s) and the layer's (l), and z is from the slab's highest atom under the layer alone. Atoms count as bonded within 1.22 times the sum of their covalent radii plus 0.1 Å, and hollows of different stacking aren't told apart. Wavenumbers are with the slab held still, so by the reduced mass the stretch of a bond to one of its atoms is too low, by up to about half where that atom is much the lighter. The layer is held still too, so the stretch of a heavy atom's bond to one of its light atoms can be several times too low. The layer's copies are spectators, and whatever the equation names is added to them. Every structure has that same count, which stay whole on the slab but are arranged anew, and its energy is taken against the layer alone, as its own search arranged it, which needn't be the lowest way. What is added can squeeze the spectators into the rest of a small cell, which can cost more than on a wide face at this coverage. Only a metal atom that is added, bare or in a complex, may bond to spectators, and not if one of its ligands is their like. Any other bond to one counts as another species, and so as another step. Whether such a layer would form, or last at a process's temperature, isn't tested here. Each reactant and product is at its lowest found, in a cell of its own with the whole layer. But Ru(tmm)(CO)3* was sought by landing the free molecule, so a lower form may lie behind a barrier. A path may pass through such a form, and the values still count from the given one.", "the_layer_alone_in_rev-vdW-DF2": {"copies_by_their_bonds": {"O to 3 Ru": 12, "O to 2 Ru": 3}}, "search": "The learned potential PET-MAD began 18 scans and 40 guesses with the bonds half made, tried tops in 64 further arrangements of the spectators, and refined the lowest. Another search began from a low pose of Ru(tmm)(CO)3* that DFT had relaxed, and DFT also tried pulling that apart. DFT tried only the lowest few paths, and a lower one may exist. Moves between sites, of the spectators too, are taken to be faster than the step.", "known_errors": ["Against 15 barriers of small molecules on Ru, Rh, Ir and NiAl, derived from measurements (three are those of functionals that match molecular beams, one of them RPBE), the mean absolute error was 0.41 eV (46% of the mean size) in rev-vdW-DF2, 0.50 (55%) in r²SCAN+rVV10, 0.35 (39%) in optB88-vdW and 0.16 (18%) in RPBE. On average rev-vdW-DF2 put the 7 from the gas 0.56 eV (77%) too low, the 5 splittings on the surface 0.29 eV (31%) too low and the 3 recombinations 0.28 eV (22%) too high. In rev-vdW-DF2, 29 differences between them of over 0.2 eV (0.87 on average) were 58% off, and 86% had the right sign. So rev-vdW-DF2 missed our pass mark (0.2 eV and 25%, with differences under 50% off and 85% right in sign). RPBE met it. Trends between faces are barely tested. No measured case had a halogen, a precursor or a large ligand, or was on Mo or a silicide.", "In all 26 whole reactions that were checked against tabulated enthalpies (of metal halides, carbonyls and RuO₄), all four methods put the way from the gaseous precursor to the film too far uphill, by a mean 1.6 to 1.9 eV a molecule (47% to 57% of the mean size). Their spread doesn't show this error, and how it's shared among the steps is unknown.", "That check is of clean faces. Among spectators only two values were checked, water's binding among O on Ru and CO's barrier to burning among O on Rh (with 0.44 of a layer, against the measured 0.5), and the mean absolute error was 0.18 eV (20% of the mean size) in rev-vdW-DF2, 0.33 (37%) in r²SCAN+rVV10, 0.18 (21%) in optB88-vdW and 0.27 (30%) in RPBE. These are too few for a pass.", "A lower arrangement may exist. A fragment that is no step's reactant has seldom had such a start.", "Of 161 random states and tops on covered faces, a search twice as long from another seed found one lower by over 0.1 eV for 29 (18%), by 1.12 eV at most, and only a higher one for 25. It found one for 1 of the 2 that had none.", "In 14 random cases with no spin in the narrower cells, VASP's r²SCAN+rVV10 gave the saddles' heights over their two ends within 0.008 eV of this program's on average (1.0% of their mean size), and 0.04 eV at worst."], "outcome": "The top is a saddle that was converged on DFT's forces, with a negative curvature along its mode. DFT relaxations from its two sides gave the structures before and after it. Those could stop at 0.05 eV/Å, so either may be a shelf and no true minimum.", "top_above_the_reactants_eV": {"covered": {"rev-vdW-DF2": 0.5, "r²SCAN+rVV10": 0.54, "optB88-vdW": 0.43, "RPBE": 0.49, "range": "0.11 eV, 22% of their mean size (0.11 eV without RPBE)"}, "clean": {"rev-vdW-DF2": 0.14, "r²SCAN+rVV10": 0.13, "optB88-vdW": 0.16, "RPBE": 0.27}}, "top_above_the_free_molecule_eV": {"covered": {"r²SCAN+rVV10": -2.86, "optB88-vdW": -2.29, "RPBE": 0.41, "signs": "differ, but only by RPBE's"}, "clean": {"rev-vdW-DF2": -4.63, "r²SCAN+rVV10": -5.29, "optB88-vdW": -4.43, "RPBE": -1.97}}, "rise_of_the_top_from_the_clean_face_eV": {"r²SCAN+rVV10": 2.43, "optB88-vdW": 2.14, "RPBE": 2.37, "signs": "agree"}, "entrance": "PET-MAD pressed the molecule through the layer onto the slab and lifted it off in several ways, and DFT relaxed only the highest point of the lowest one or two, with the height of its centre held and springs that keep its bonds from stretching far, which can raise it. A point whose layer then moved by over 0.8 Å is passed over, so the easiest way in may be lower. It lay 3.6 Å from the slab, and at -0.38 eV against the free molecule in rev-vdW-DF2. So no clear barrier over the gas was seen, but the potential may hide one further in.", "rates": {"about": "By transition-state theory, at kT/h over the highest in free energy of the top and the two sides, with no tunnelling, diffusion or count of equivalent paths. Where two fragments meet, a constant is per site, and is to be multiplied by both coverages. The adsorbate's atoms vibrate harmonically on a rigid slab, with imaginary modes and those under 50 cm⁻¹ raised to that, which understates the entropy of what is loosely bound. They leave out the layer's own vibrations and the entropy of its arrangements. The products apart have no energy here, so no rise to them is counted.", "°C": [200, 300, 400], "forward": {"rev-vdW-DF2_zero_point_change_to_the_top_eV": -0.01, "rev-vdW-DF2_prefactor_over_the_top_at_300_°C_per_s": "6.9e+12", "log10_rate_constant_per_s": {"rev-vdW-DF2": [7.7, 8.6, 9.3], "r²SCAN+rVV10": [7.2, 8.2, 8.9], "optB88-vdW": [8.4, 9.2, 9.8], "RPBE": [7.8, 8.7, 9.3], "range": [1.2, 1.0, 0.9], "range_without_RPBE": [1.2, 1.0, 0.9]}}, "from_the_gas": {"about": "Of an ideal gas that is trapped at every collision, and then either leaves or takes this step, on 15 sites a nm². It assumes a free way to where the path begins, which may be a ready hole in the layer, so the real chance may be orders of magnitude lower.", "collisions_per_site_and_s_at_10_Pa": [5200.0, 4700.0, 4400.0], "log10_chance_per_collision_if_the_way_in_is_free": {"rev-vdW-DF2": [0.0, 0.0, 0.0], "r²SCAN+rVV10": [0.0, 0.0, 0.0], "optB88-vdW": [0.0, 0.0, 0.0], "RPBE": [-11.4, -10.6, -9.9], "range": [11.4, 10.6, 9.9], "range_without_RPBE": [0.0, 0.0, 0.0]}}}, "in_rev-vdW-DF2": {"apart": {"Ru(tmm)(CO)3*": "Ru to 5 Ru; C to 1 Ru (×4); C to 2 Ru; O to 1 Ru"}, "along_the_path": {"before": {"eV_against_the_top_on_the_structures_mesh": -0.06, "parting_Ru1–C14_Å": 2.13, "bonded": "Ru to 5 Ru; C to 1 Ru (×4); C to 2 Ru; O to 1 Ru"}, "top": {"eV_against_the_top_on_the_structures_mesh": 0.0, "parting_Ru1–C14_Å": 2.54, "bonded": "Ru to 5 Ru; C to 1 Ru (×3); C to 2 Ru; O to 1 Ru"}, "after": {"eV_against_the_top_on_the_structures_mesh": -0.21, "parting_Ru1–C14_Å": 3.21, "bonded": "Ru to 5 Ru; C to 1 Ru (×4); C to 5 Ru; O to 1 Ru"}}, "at_the_top": {"bonds_to_the_slab_Å": {"Ru1–Ru(s)": [2.7, 2.71, 2.75, 2.87, 2.89], "C5–Ru(s)": [2.48], "C6–Ru(s)": [2.22], "C9–Ru(s)": [2.16], "C14–Ru(s)": [2.0, 2.11], "O15–Ru(s)": [2.32]}, "own_bonds_Å": {"Ru1–C2": 2.16, "C2–C5": 1.48, "C5–C6": 1.42, "C5–C9": 1.45, "Ru1–C12": 1.91, "C12–O13": 1.16, "Ru1–C14": 2.54, "C14–O15": 1.24, "Ru1–C16": 1.9, "C16–O17": 1.16}, "bader_charge_e": -0.47, "bader_charges_e": {"Ru1": 0.5, "C2": -0.12, "C5": -0.04, "C6": -0.12, "C9": -0.15, "C12": 0.91, "O13": -1.07, "C14": 0.48, "O15": -1.07, "C16": 0.93, "O17": -1.08}, "work_function_eV": {"the_layer_alone": 5.91, "with_it": 5.91}, "wavenumbers_cm-1": "113i 60 82 86 104 120 133 154 165 183 198 206 276 297 332 345 353 401 435 449 463 469 478 488 505 508 618 734 750 784 864 941 972 980 1019 1068 1101 1291 1344 1412 1427 1454 1473 1955 1985 2958 3002 3031 3031 3092 3130", "to_the_nearest_spectators_Å": ["H10–O(l) 2.20", "H3–O(l) 2.43", "C6–O(l) 2.61"], "structure_Å": "Ru1 0.00 0.00 0.81; C2 -0.74 1.54 2.13; H3 -1.80 1.70 1.91; H4 -0.64 1.18 3.17; C5 0.06 2.76 1.94; C6 1.47 2.75 2.08; H7 1.97 1.93 2.59; H8 1.99 3.71 2.18; C9 -0.61 4.02 1.75; H10 -1.70 3.97 1.69; H11 -0.24 4.84 2.37; C12 -1.22 -1.09 1.79; O13 -1.73 -1.61 2.69; C14 1.33 -2.06 0.18; O15 0.90 -2.98 0.89; C16 1.20 -0.37 2.24; O17 1.78 -0.63 3.20; Ru(s) -0.49 1.05 -1.64; Ru(s) 0.78 -1.36 -1.61; Ru(s) -1.81 -1.24 -0.84; Ru(s) 1.41 2.13 -0.05; Ru(s) 2.69 -0.47 -0.07; Ru(s) 0.25 4.48 -0.18; Ru(s) -0.48 -3.58 -0.89; O(l) -2.68 4.42 -0.24; O(l) -3.79 2.17 0.60; O(l) 3.12 1.32 0.65"}}, "notes": ["On the clean face, the saddle's mode hardly changes the reacting Ru–O distance, so it's mainly another motion, such as a turn, a slide or an approach to the slab."], "doubts": ["Some of these results are doubtful; see the notes after them."], "notes_on_the_results": {"doubts": ["In rev-vdW-DF2 1 of 7 starts of Ru(tmm)(CO)3* didn't stay as they were. The lowest of those became Ru(tmm)(CO)2* + CO*, 0.33 eV above the given state, which may be short-lived.", "On PET-MAD 10 of 64 starts of Ru(tmm)(CO)3* on the clean face broke up, so it may split as it lands. Its state is only the lowest that stayed whole."]}, "run_times": ["a search for a fragment's layers with the learned potential PET-MAD (140 atoms): 4,876 s on 16 vCPUs (AMD EPYC).", "anneals by molecular dynamics, and relaxations with a learned potential, and not DFT (115 atoms): 141 s on one shared H100.", "relaxations with a learned potential, and not DFT (115 atoms): 2 s on one shared H100.", "rev-vdW-DF2 relaxation of a slab in our DFT code, 5 runs (115 atoms): 190 to 586 s each on 16 vCPUs (AMD EPYC, Intel Xeon).", "rev-vdW-DF2 single point on a slab in our DFT code, with a search for lower electronic states, 4 runs (115 to 132 atoms): 98 to 1,432 s each on 16 vCPUs (AMD EPYC, Intel Xeon).", "a search for a fragment's poses with the learned potential PET-MAD (117 atoms): 899 s on 16 vCPUs (AMD EPYC).", "a search for a step's saddles with the learned potential PET-MAD, 3 runs (117 to 132 atoms): 1,030 to 3,095 s each on 16 vCPUs (AMD EPYC, Intel Xeon).", "a search for a fragment's poses among spectators with the learned potential PET-MAD (132 atoms): 1,452 s on 16 vCPUs (AMD EPYC).", "rev-vdW-DF2 search for a saddle and its ends in our DFT code, with the learned potential PET-MAD choosing the steps, 3 runs (132 atoms): 2,140 to 7,186 s each on 16 vCPUs (AMD EPYC, Intel Xeon).", "r²SCAN+rVV10 single point on a slab in our DFT code, with a search for lower electronic states, 2 runs (115 to 132 atoms): 382 to 477 s each on 16 vCPUs (AMD EPYC).", "optB88-vdW single point on a slab in our DFT code, with a search for lower electronic states, 2 runs (115 to 132 atoms): 102 to 132 s each on 16 vCPUs (AMD EPYC, Intel Xeon).", "RPBE single point on a slab in our DFT code, with a search for lower electronic states, 2 runs (115 to 132 atoms): 58 to 108 s each on 16 vCPUs (AMD EPYC, Intel Xeon).", "rev-vdW-DF2 force constants of an adsorbate by finite differences in our DFT code, 3 runs (132 atoms): 1,114 to 3,515 s each on 16 vCPUs (AMD EPYC, Intel Xeon)."]}